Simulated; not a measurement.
{"material": "amorphous As₃₀Te₅₆Se₁₄", "family": "selector and phase-change alloys", "design": {"base": "Te", "second": "As", "second_percent": 30, "third": "Se", "third_percent": 14, "fourth": null, "fourth_percent": 0}, "nominal_atomic_percent": {"As": 30.0, "Se": 14.0, "Te": 56.0}, "method": "One cell of this glass, which learned potentials quenched from the melt and DFT then relaxed. One cell's values scatter about the glass's. The melts were cooled under a load, which was chosen to bring six trial glasses near their measured densities. So fast a quench leaves more disorder than a real glass has, and the composition may really crystallise or unmix. VASP then calculated the cells in r²SCAN+rVV10 at one k-point, without spin. A cell counts as relaxed if no force is over 0.15 eV/Å. A learned potential proposes how the ions follow a strain or a field, and directions in which it slides are pinned. That can leave one cell's modulus a fifth too high. The moduli are Voigt's averages, an upper bound. Neighbours are counted within 0.4 Å of the sum of their covalent radii but not across four-membered rings, and their means are over the atoms. The mean bond length averages each kind of bond's median. The formation energy is from the elements' crystals and molecules, whose runs had their own cutoff and k-meshes, with no correction. The electrons' responses are plain r²SCAN's. The spectrum is of independent electrons on a finer mesh, with the empty bands raised by HSE06's shift. Tauc's line is fitted where α is 100,000 to 400,000 per cm. The index is at 1550 nm, from that spectrum alone. The index leaves out the defects' absorption, below the Tauc gap or under 0.25 eV in r²SCAN. A nearly gapless cell's index can be a fifth from the others'.", "check_against_measurements": {"summary": "Against measurements on chalcogenide films and glasses, this method's mean error, and its root-mean-square error in a change, were: density 3% low and 4% (32 cases, and 1 with no value); Young's modulus 14% low and 20% (32 cases); index 7% high and 11% (18 cases); dielectric constant κ 4% high and 24% (8 cases, and 2 with no value); Tauc gap 22% low and 29% (27 cases). Over amorphous materials of all sorts, they were 1% high and 2% for 50 bond lengths, and 1% high and 13% for 53 coordination numbers. Between like materials the Tauc gap did no better than predicting no change. There were too few cases to judge dielectric constant κ. No formation energy or thermal conductivity was compared.", "properties": {"density": {"bar": "met", "least_change_taken_as_resolved": "10%"}, "Young's modulus": {"bar": "missed, with an error in a change of 20%, against a bar of 13% and 44% for predicting no change", "least_change_taken_as_resolved": "22%"}, "refractive index": {"bar": "missed, with an error in a change of 11%, against a bar of 3.5% and 22% for predicting no change", "least_change_taken_as_resolved": "13%"}, "mean bond length": {"bar": "missed, with an error in a change of 2.7% among films, against a bar of 2% and 22% for predicting no change", "least_change_taken_as_resolved": "4%"}, "mean coordination number": {"bar": "missed, with an error in a change of 13% (15% among films), against a bar of 10% and 69% for predicting no change", "least_change_taken_as_resolved": "17%"}}, "failed": {"Tauc gap, between like materials": "an error in a change of 29%, against a bar of 9% and 24% for predicting no change"}}, "atoms_in_the_cell": {"As": 30, "Se": 14, "Te": 56}, "density_g_per_cm3": 5.262, "youngs_modulus_gpa": 17.15, "mean_coordination": 2.4, "mean_bond_length_angstrom": 2.651, "formation_energy_ev_per_atom": 0.088, "bulk_modulus_gpa": 14.745, "shear_modulus_gpa": 6.565, "failures": [], "structure_from_the_learned_potential": {"cubic_cell_side_angstrom": 14.701, "positions_angstrom": {"As": [[6.716, 4.868, 11.63], [11.308, 11.718, 4.483], [5.879, 10.807, 5.622], [13.314, 3.695, 5.419], [11.69, 0.821, 4.86], [7.137, 3.041, 9.945], [3.308, 9.467, 4.121], [6.843, 6.44, 14.285], [3.37, 4.353, 10.048], [6.751, 0.291, 3.067], [9.325, 9.624, 2.094], [5.99, 8.755, 14.002], [0.271, 9.478, 8.835], [3.944, 12.873, 3.262], [5.278, 14.647, 10.013], [0.667, 11.579, 5.835], [14.636, 5.789, 5.486], [9.762, 0.841, 1.166], [3.631, 0.608, 14.366], [1.565, 2.151, 2.646], [10.398, 0.621, 13.462], [11.254, 5.007, 4.883], [3.728, 7.683, 13.447], [2.852, 10.087, 1.732], [6.716, 6.575, 2.035], [11.818, 9.855, 2.131], [5.354, 5.106, 6.193], [10.593, 4.991, 7.287], [14.371, 7.997, 12.844], [5.882, 7.286, 5.038]], "Se": [[2.177, 8.085, 0.565], [6.365, 12.75, 11.123], [5.381, 8.793, 6.896], [12.308, 7.032, 12.188], [4.316, 0.563, 3.135], [7.512, 4.134, 6.348], [6.752, 1.206, 11.465], [3.654, 7.127, 4.017], [1.033, 11.676, 8.264], [1.143, 9.285, 5.248], [10.27, 3.216, 1.612], [1.533, 1.509, 0.33], [6.368, 12.608, 2.896], [7.375, 0.802, 0.719]], "Te": [[13.965, 3.398, 2.244], [6.582, 14.64, 7.537], [12.437, 6.63, 8.123], [3.829, 5.296, 0.072], [9.329, 6.794, 2.371], [12.618, 7.509, 5.084], [10.825, 13.511, 8.464], [9.08, 9.24, 8.383], [14.234, 10.208, 11.28], [9.741, 13.81, 5.239], [3.321, 12.639, 14.347], [12.941, 14.519, 2.756], [5.982, 9.544, 1.771], [9.545, 9.778, 4.798], [0.732, 0.026, 3.979], [3.828, 12.493, 5.923], [9.144, 6.412, 11.07], [10.58, 12.199, 10.977], [9.797, 2.594, 4.09], [2.054, 5.387, 7.984], [4.941, 3.325, 13.157], [9.399, 2.944, 12.785], [8.222, 12.447, 14.171], [0.378, 10.964, 2.243], [13.831, 0.588, 7.894], [12.9, 1.371, 13.847], [12.706, 7.417, 2.151], [8.425, 6.497, 7.151], [2.108, 3.071, 6.284], [4.899, 2.737, 8.584], [2.631, 8.512, 9.493], [12.579, 4.509, 13.115], [13.471, 0.857, 11.086], [0.583, 12.435, 14.539], [13.285, 3.39, 8.118], [0.979, 13.84, 11.358], [12.779, 11.266, 6.589], [12.085, 10.559, 14.322], [7.52, 8.67, 10.62], [6.918, 3.907, 2.455], [1.894, 1.04, 8.118], [9.367, 1.125, 8.787], [10.956, 2.955, 10.398], [5.248, 11.047, 9.634], [9.452, 9.978, 13.626], [3.183, 10.311, 11.59], [2.806, 1.206, 11.908], [9.363, 12.512, 1.973], [4.646, 3.873, 3.953], [11.493, 9.82, 9.97], [0.903, 5.515, 3.075], [0.569, 4.856, 13.776], [5.179, 6.301, 10.048], [7.45, 11.96, 7.541], [9.473, 6.606, 14.043], [1.254, 6.32, 11.498]]}}, "structure_relaxed_by_dft": {"cubic_cell_side_angstrom": 14.908, "positions_angstrom": {"As": [[6.902, 4.897, 11.843], [11.532, 11.638, 4.66], [5.736, 11.109, 5.651], [13.505, 3.748, 5.543], [11.76, 0.682, 5.072], [7.417, 3.234, 9.98], [3.211, 9.67, 3.916], [6.825, 6.349, 14.523], [3.537, 4.417, 10.251], [7.074, 14.769, 2.999], [9.377, 9.552, 2.429], [5.847, 8.493, 13.791], [0.434, 9.514, 8.925], [3.795, 13.283, 3.12], [5.441, 0.065, 10.057], [0.473, 11.677, 5.891], [0.101, 5.729, 5.477], [9.942, 0.771, 1.03], [3.738, 0.542, 14.554], [1.647, 1.971, 2.751], [10.542, 0.752, 13.524], [11.475, 5.155, 5.001], [3.56, 7.455, 13.408], [2.85, 10.066, 1.403], [6.709, 6.596, 2.083], [11.9, 9.713, 2.429], [5.544, 5.471, 6.211], [10.751, 5.188, 7.436], [14.625, 8.166, 13.092], [5.819, 7.685, 4.955]], "Se": [[2.194, 7.937, 0.493], [6.467, 13.076, 11.172], [5.223, 9.058, 6.888], [12.429, 7.226, 13.326], [4.53, 0.627, 2.956], [7.721, 4.524, 6.144], [7.041, 1.306, 11.428], [3.632, 7.323, 3.925], [1.148, 11.707, 8.228], [1.058, 9.458, 5.056], [10.574, 3.009, 1.783], [1.625, 1.351, 0.408], [6.15, 12.589, 2.792], [7.531, 0.812, 0.741]], "Te": [[14.313, 3.287, 2.271], [6.596, 0.012, 7.56], [12.633, 6.74, 8.318], [3.967, 5.158, 14.747], [9.318, 6.87, 2.518], [12.885, 7.443, 5.108], [11.265, 13.757, 8.784], [9.08, 9.531, 8.643], [14.388, 10.231, 11.3], [9.943, 13.683, 5.415], [3.426, 12.775, 14.497], [13.037, 14.665, 2.984], [5.683, 9.705, 1.134], [9.698, 9.779, 5.069], [0.587, 0.017, 4.192], [3.693, 12.78, 5.793], [9.19, 6.831, 11.393], [10.756, 12.333, 11.276], [9.887, 2.415, 4.175], [2.274, 5.626, 8.236], [5.174, 3.191, 13.132], [9.65, 3.119, 12.82], [8.397, 12.569, 14.62], [0.216, 11.302, 1.912], [14.166, 0.805, 8.126], [13.051, 1.386, 14.003], [12.872, 7.289, 2.216], [8.592, 6.713, 7.356], [2.17, 3.382, 6.513], [5.188, 3.062, 8.633], [2.785, 8.714, 9.763], [12.712, 4.535, 13.61], [13.79, 0.916, 11.208], [0.671, 12.696, 14.427], [13.618, 3.702, 8.23], [1.076, 14.063, 11.39], [12.946, 11.061, 6.798], [12.542, 10.888, 0.163], [7.504, 9.046, 10.902], [6.823, 3.982, 2.456], [2.034, 1.206, 8.2], [9.826, 1.185, 8.898], [11.281, 3.077, 10.446], [5.15, 11.338, 9.872], [9.951, 10.48, 13.82], [3.185, 10.547, 11.879], [2.934, 1.165, 12.08], [9.255, 12.806, 2.478], [4.714, 3.957, 4.242], [11.545, 9.948, 10.145], [0.921, 5.487, 3.005], [0.588, 4.67, 13.912], [5.224, 6.441, 10.531], [7.289, 12.25, 7.564], [9.412, 6.917, 14.255], [0.878, 6.263, 11.679]]}}, "run_times": ["melt and quench on a learned NEP in LAMMPS, and an anneal on PET-MAD-S 1.6, 6 runs (100 atoms): 722 to 1,106 s each on 4 vCPUs (AMD EPYC, Intel Xeon).", "r²SCAN+rVV10 relaxation in VASP, 6 runs (100 atoms): 1,091 to 2,150 s each on 16 vCPUs (AMD EPYC, Intel Xeon).", "a step, with no result, 4 runs: 64 to 8,920 s each on 16 vCPUs (AMD EPYC, Intel Xeon).", "r²SCAN+rVV10 elastic constants in VASP, 6 runs (100 atoms): 858 to 1,931 s each on 16 vCPUs (AMD EPYC, Intel Xeon).", "HSE06 levels in VASP, 4 runs (100 atoms): 235 to 1,414 s each on 16 vCPUs (AMD EPYC, Intel Xeon).", "r²SCAN optical spectrum in VASP, 4 runs (100 atoms): 419 to 938 s each on 16 vCPUs (AMD EPYC, Intel Xeon)."]}